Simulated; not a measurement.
{"formula": "C16H14IN5", "space_group": "P2_1", "property": "electric field gradients and quadrupole couplings", "method": {"name": "r²SCAN+rVV10", "program": "dft", "known_error": "In our tests on 74 crystals, 83 quadrupole couplings of various elements lay typically 10% from the measured ones, and within 25% four times in five, though small ones can be far off."}, "notes": ["The gradients are for atoms at rest. Vzz is the tensor's principal value of largest size. A coupling is the size of eQVzz/h, for the isotope's tabulated quadrupole moment Q (Stone, IAEA, INDC(NDS)-0833, 2021). A site's number counts its element's sites in the structure's order.", "Spin–orbit coupling is left out, which can move the gradients at and beside I. In our tests it moved some heavy elements' by next to nothing, and Bi's in Bi₂Se₃ by over half.", "Our tests had no ²H, and no ¹⁴N in a molecule. Where water or a CH₃, NH₃ or NH₄ group turns, a measured coupling is an average, and can be far smaller.", "The remaining notes are on the crystal's structure and ground state.", "In a crystal of molecules, the gap in r²SCAN+rVV10 was typically 35 to 45% narrower than by G₀W₀ in our tests."], "caution": "Some of these results are doubtful; see the notes after them.", "values": {"sites": {"C1": {"Vzz_1e21_V_per_m2": 3.62, "asymmetry": 0.33}, "C2": {"Vzz_1e21_V_per_m2": -1.08, "asymmetry": 0.91}, "C3": {"Vzz_1e21_V_per_m2": 2.62, "asymmetry": 0.23}, "C4": {"Vzz_1e21_V_per_m2": 2.32, "asymmetry": 0.73}, "C5": {"Vzz_1e21_V_per_m2": 2.92, "asymmetry": 0.16}, "C6": {"Vzz_1e21_V_per_m2": 2.25, "asymmetry": 0.18}, "C7": {"Vzz_1e21_V_per_m2": 2.61, "asymmetry": 0.32}, "C8": {"Vzz_1e21_V_per_m2": -3.23, "asymmetry": 0.48}, "C9": {"Vzz_1e21_V_per_m2": 2.64, "asymmetry": 0.46}, "C10": {"Vzz_1e21_V_per_m2": 2.92, "asymmetry": 0.11}, "C11": {"Vzz_1e21_V_per_m2": 2.53, "asymmetry": 0.25}, "C12": {"Vzz_1e21_V_per_m2": -1.6, "asymmetry": 0.56}, "C13": {"Vzz_1e21_V_per_m2": 2.84, "asymmetry": 0.09}, "C14": {"Vzz_1e21_V_per_m2": 3.03, "asymmetry": 0.07}, "C15": {"Vzz_1e21_V_per_m2": 3.22, "asymmetry": 0.1}, "C16": {"Vzz_1e21_V_per_m2": 3.06, "asymmetry": 0.12}, "H1": {"Vzz_1e21_V_per_m2": 2.55, "asymmetry": 0.05, "isotope": "2H", "quadrupole_coupling_size_MHz": 0.176, "highest_NQR_line_MHz": 0.135}, "H2": {"Vzz_1e21_V_per_m2": 2.75, "asymmetry": 0.04, "isotope": "2H", "quadrupole_coupling_size_MHz": 0.19, "highest_NQR_line_MHz": 0.144}, "H3": {"Vzz_1e21_V_per_m2": 2.89, "asymmetry": 0.09, "isotope": "2H", "quadrupole_coupling_size_MHz": 0.2, "highest_NQR_line_MHz": 0.154}, "H4": {"Vzz_1e21_V_per_m2": 2.67, "asymmetry": 0.04, "isotope": "2H", "quadrupole_coupling_size_MHz": 0.185, "highest_NQR_line_MHz": 0.14}, "H5": {"Vzz_1e21_V_per_m2": 2.89, "asymmetry": 0.07, "isotope": "2H", "quadrupole_coupling_size_MHz": 0.199, "highest_NQR_line_MHz": 0.153}, "H6": {"Vzz_1e21_V_per_m2": 2.93, "asymmetry": 0.08, "isotope": "2H", "quadrupole_coupling_size_MHz": 0.203, "highest_NQR_line_MHz": 0.156}, "H7": {"Vzz_1e21_V_per_m2": 2.56, "asymmetry": 0.05, "isotope": "2H", "quadrupole_coupling_size_MHz": 0.177, "highest_NQR_line_MHz": 0.135}, "H8": {"Vzz_1e21_V_per_m2": 2.87, "asymmetry": 0.08, "isotope": "2H", "quadrupole_coupling_size_MHz": 0.198, "highest_NQR_line_MHz": 0.153}, "H9": {"Vzz_1e21_V_per_m2": 2.87, "asymmetry": 0.07, "isotope": "2H", "quadrupole_coupling_size_MHz": 0.198, "highest_NQR_line_MHz": 0.152}, "H10": {"Vzz_1e21_V_per_m2": 2.85, "asymmetry": 0.06, "isotope": "2H", "quadrupole_coupling_size_MHz": 0.197, "highest_NQR_line_MHz": 0.151}, "H11": {"Vzz_1e21_V_per_m2": 2.86, "asymmetry": 0.06, "isotope": "2H", "quadrupole_coupling_size_MHz": 0.198, "highest_NQR_line_MHz": 0.151}, "H12": {"Vzz_1e21_V_per_m2": 2.88, "asymmetry": 0.06, "isotope": "2H", "quadrupole_coupling_size_MHz": 0.199, "highest_NQR_line_MHz": 0.152}, "H13": {"Vzz_1e21_V_per_m2": 3.16, "asymmetry": 0.21, "isotope": "2H", "quadrupole_coupling_size_MHz": 0.218, "highest_NQR_line_MHz": 0.175}, "H14": {"Vzz_1e21_V_per_m2": 2.91, "asymmetry": 0.06, "isotope": "2H", "quadrupole_coupling_size_MHz": 0.201, "highest_NQR_line_MHz": 0.154}, "N1": {"Vzz_1e21_V_per_m2": -7.43, "asymmetry": 0.46, "isotope": "14N", "quadrupole_coupling_size_MHz": 3.67, "highest_NQR_line_MHz": 3.18}, "N2": {"Vzz_1e21_V_per_m2": -8.16, "asymmetry": 0.99, "isotope": "14N", "quadrupole_coupling_size_MHz": 4.03, "highest_NQR_line_MHz": 4.02}, "N3": {"Vzz_1e21_V_per_m2": -9.03, "asymmetry": 0.45, "isotope": "14N", "quadrupole_coupling_size_MHz": 4.46, "highest_NQR_line_MHz": 3.85}, "N4": {"Vzz_1e21_V_per_m2": -9.76, "asymmetry": 0.32, "isotope": "14N", "quadrupole_coupling_size_MHz": 4.82, "highest_NQR_line_MHz": 4.0}, "N5": {"Vzz_1e21_V_per_m2": -7.41, "asymmetry": 0.98, "isotope": "14N", "quadrupole_coupling_size_MHz": 3.66, "highest_NQR_line_MHz": 3.64}, "I": {"Vzz_1e21_V_per_m2": 108, "asymmetry": 0.05, "Vzz_axis": "towards a neighbouring C", "isotope": "127I", "quadrupole_coupling_size_MHz": 1790, "highest_NQR_line_MHz": 537}}}, "structure": {"cell": {"a": 8.216, "b": 8.382, "c": 11.369, "beta": 102.98}, "sites": [["C", "2a", 0.0166, -0.0002, 0.3965], ["C", "2a", 0.054, 0.0923, 0.2885], ["C", "2a", 0.0571, 0.2267, 0.693], ["C", "2a", 0.107, 0.3674, 0.6459], ["C", "2a", 0.1727, 0.1084, 0.7374], ["C", "2a", 0.2075, 0.4329, 0.1826], ["C", "2a", 0.2103, 0.1982, 0.3211], ["C", "2a", 0.2387, 0.5, 0.078], ["C", "2a", 0.2489, 0.2741, 0.2099], ["C", "2a", 0.2744, 0.3883, 0.644], ["C", "2a", 0.3124, 0.4126, 0], ["C", "2a", 0.3286, 0.9877, 0.4575], ["C", "2a", 0.325, 0.1859, 0.1332], ["C", "2a", 0.3403, 0.13, 0.7358], ["C", "2a", 0.3565, 0.2548, 0.0296], ["C", "2a", 0.3907, 0.2701, 0.6893], ["H", "2a", 0.0328, 0.5822, 0.5456], ["H", "2a", 0.0547, 0.6657, 0.7494], ["H", "2a", 0.0735, 0.7111, 0.3056], ["H", "2a", 0.0704, 0.0071, 0.219], ["H", "2a", 0.1334, -0.0012, 0.7735], ["H", "2a", 0.1535, 0.5029, 0.2441], ["H", "2a", 0.1901, 0.2926, 0.3835], ["H", "2a", 0.3129, 0.4971, 0.6065], ["H", "2a", 0.3362, 0.4651, 0.9184], ["H", "2a", 0.3615, 0.0633, 0.1558], ["H", "2a", 0.4304, 0.0371, 0.7695], ["H", "2a", 0.416, 0.186, 0.9705], ["H", "2a", 0.4671, 0.1498, 0.3909], ["H", "2a", 0.5207, 0.2869, 0.6867], ["N", "2a", 0.1756, 0.9376, 0.4652], ["N", "2a", 0.1943, 0.8193, 0.5484], ["N", "2a", 0.3529, 0.8015, 0.587], ["N", "2a", 0.3519, 0.099, 0.3784], ["N", "2a", 0.4424, 0.9035, 0.5343], ["I", "2a", 0.1767, 0.7413, 0.0389]], "relaxed_in": "r²SCAN+rVV10", "starting_structure": "a measured one from the Crystallography Open Database"}, "ground_state": {"method": "r²SCAN+rVV10", "program": "dft", "energy_above_hull_meV_per_atom": 271, "magnetic_order": "none"}, "notes_on_the_results": {"notes": ["Among the atoms of I, Vzz lies along 2 different directions.", "By Löwdin's projections, I's p orbital along the axis of Vzz holds 1.11 electrons, and the two across it 1.95 each on average. These counts move charge from anions to cations, so they compare only between sites with like neighbours, and to about 0.03 electron. In our tests such counts followed large changes of a gradient, but not always those of about 10%.", "Where the asymmetry is near 1, Vzz's sign and axis say little.", "The remaining notes are on the crystal's structure and ground state.", "Its volume ends 6% smaller than in the measured structure from which it began. The calculation leaves out thermal and zero-point expansion."]}, "run_times": {"this_property": ["r²SCAN+rVV10 single point with electric field gradients (72 atoms, 60 k-points): 72 s on 16 vCPUs (Intel Xeon).", "r²SCAN+rVV10 single point (72 atoms, 60 k-points): 38 s on 16 vCPUs (AMD EPYC).", "Together these used 29 vCPU-minutes."]}}